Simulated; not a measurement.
{"formula": "Cr2VSe4", "space_group": "C2/m", "property": "lattice thermal conductivity", "of": {"temperature_K": 300}, "method": {"name": "the phonons' Boltzmann equation with three-phonon, four-phonon and isotope scattering but none by spins, and wave-like tunnelling between branches, on forces from r²SCAN", "program": "The DFT code, phono3py 4.13 and FourPhonon 1.3, with our own scripts for the force constants", "known_error": "In our test of r²SCAN near 300 K on 44 crystals that are bonded in three dimensions, it lay typically 13% above single crystals' measured values and 50% above polycrystals', and one in ten was off by a factor of 2. None of those was a metal or a magnet, or held hydrogen."}, "notes": ["The crystal is taken as perfectly ordered, and any mixing of its elements on one kind of site, as in a solid solution, would usually lower the conductivity, and greatly if their masses differ widely.", "The conductivity is a mean over directions, for the perfect lattice as it is at 0 K, whether or not that survives to this temperature.", "The force constants were fitted to the forces in 100 randomly displaced supercells, with Born charges found by perturbation theory with PBEsol+U, on the crystal as relaxed in that, with a U of 2.8 eV on Cr and 2.4 eV on V.", "The strongest bonds set the cubic forces' share, which says little of a loosely held atom.", "The carriers' medians are weighted by the heat that each mode carries, and that of the free path needn't be the product of the other two. These medians follow whichever modes still carry the heat, so more scattering can raise them.", "Branches are counted from the lowest at each wavevector.", "The phonons' mesh has 1,530 wavevectors, and a listed mode's share of the heat is that of all its equivalent wavevectors together. The modes nearest Γ also stand for the longer waves that the mesh misses, so their shares, and those of the lowest frequencies, depend on the mesh.", "Tunnelling between branches is in the conductivity, and is left out of the shares of the heat and of the medians.", "The grains' walls are taken to scatter every phonon. The values by axis within one grain include tunnelling.", "An element's sites are numbered in the order in which the structure lists them.", "The heat capacity and the diffusivity too are the vibrations' alone.", "Wavevectors q are in the reciprocal axes of the conventional cell.", "The remaining notes are on the crystal's structure and ground state.", "r²SCAN can choose the wrong magnetic order, or give one to a crystal that really has none."], "caution": "The crystal's structure or ground state is in some doubt; see the notes after the results.", "structure": {"cell": {"a": 13.459, "b": 3.613, "c": 6.381, "beta": 117.82}, "sites": [["Cr", "4i", 0.2546, 0, 0.271], ["V", "2a", 0, 0, 0], ["Se", "4i", 0.1268, 0, 0.4579], ["Se", "4i", 0.367, 0, 0.0338]], "relaxed_in": "r²SCAN", "starting_structure": "a calculated one from the Open Quantum Materials Database"}, "values": {"conductivity_W_per_m_K": 8.7, "conductivity_by_axis_W_per_m_K": {"a": 7.1, "b": 11, "c": 8.2}, "isotopically_pure_conductivity_W_per_m_K": 9.0, "conductivity_in_100_nm_grains_W_per_m_K": 5.7, "conductivity_by_axis_within_one_100_nm_grain_W_per_m_K": {"a": 4.5, "b": 7.2, "c": 5.3}, "frequency_below_which_heat_is_carried_in_100_nm_grains_cm-1": {"50%": 80, "90%": 155}, "percent_of_heat_by_the_lowest_three_branches_in_100_nm_grains": 69, "lattice_thermal_diffusivity_mm2_per_s": 4.4, "isochoric_heat_capacity_MJ_per_m3_K": 1.97, "heat_carriers": {"median_free_path_nm": 41, "median_speed_km_per_s": 2.4, "median_lifetime_ps": 16, "percent_of_heat_capacity_that_carries_half_the_heat": 2.3}, "frequency_below_which_heat_is_carried_cm-1": {"50%": 66, "90%": 136}, "percent_of_heat_by_frequency_cm-1": {"0 to 20": 6, "20 to 40": 20, "40 to 60": 18, "60 to 80": 19, "80 to 100": 13, "100 to 120": 9, "120 to 140": 5, "140 to 160": 3, "160 to 180": 2, "over 180": 4}, "percent_of_heat_by_branch": {"1": 31, "2": 22, "3": 26, "4": 4, "5": 4, "6": 3, "7 to 21": 10}, "modes_that_carry_the_most_heat": [{"branch": 3, "at": "q = (0, 1/17, 0)", "equivalent_wavevectors": 2, "frequency_cm-1": 25, "speed_km_per_s": 4.6, "lifetime_ps": 110, "percent_of_heat": 1.9}, {"branch": 3, "at": "q = (1/5, 0, 0)", "equivalent_wavevectors": 2, "frequency_cm-1": 23, "speed_km_per_s": 4.2, "lifetime_ps": 130, "percent_of_heat": 1.8}, {"branch": 1, "at": "q = (1/5, 1/17, 0)", "equivalent_wavevectors": 4, "frequency_cm-1": 19, "speed_km_per_s": 2.4, "lifetime_ps": 210, "percent_of_heat": 1.7}, {"branch": 3, "at": "q = (1/5, 1/17, −1/9)", "equivalent_wavevectors": 4, "frequency_cm-1": 40, "speed_km_per_s": 4.5, "lifetime_ps": 46, "percent_of_heat": 1.4}, {"branch": 3, "at": "q = (1/5, 0, −1/9)", "equivalent_wavevectors": 2, "frequency_cm-1": 31, "speed_km_per_s": 4.8, "lifetime_ps": 47, "percent_of_heat": 1.0}, {"branch": 3, "at": "q = (0, 1/17, 1/9)", "equivalent_wavevectors": 4, "frequency_cm-1": 42, "speed_km_per_s": 4.8, "lifetime_ps": 29, "percent_of_heat": 0.9}, {"branch": 3, "at": "q = (0, 0, 1/9)", "equivalent_wavevectors": 2, "frequency_cm-1": 31, "speed_km_per_s": 4.7, "lifetime_ps": 47, "percent_of_heat": 0.9}, {"branch": 3, "at": "q = (1/5, 1/17, 0)", "equivalent_wavevectors": 4, "frequency_cm-1": 37, "speed_km_per_s": 4.6, "lifetime_ps": 29, "percent_of_heat": 0.9}], "heat_capacity_weighted_anharmonic_linewidth_percent_of_frequency": 0.67, "cubic_forces_at_classical_thermal_displacements_percent_of_harmonic": 18, "four_phonon_percent_of_heat_carrying_phonons_scattering": 5, "tunnelling_percent_of_conductivity": 1}, "ground_state": {"method": "r²SCAN", "program": "dft", "energy_above_hull_meV_per_atom": 0, "magnetic_order": "antiferromagnetic"}, "notes_on_the_results": {"notes": ["The forces are those of the antiferromagnetic state that was calculated, at 0 K. Its spins then have less symmetry than the crystal, so the fit averages the force constants over their domains, and misses the harmonic forces by 4.0%. Heat that the spins carry is left out, and so is their scattering of phonons. That scattering would lower the lattice's part, above all where the spins are disordered. In our test at 300 K, MnF₂, MnO and MnTe, and NiO and Fe₂O₃ with a U, came out at 0.7 to 1.4 times their measured conductivities, but Cr₂O₃ at 3.4 times.", "The conductivity would be 6% higher without four-phonon scattering, and unchanged in the relaxation-time approximation.", "Our own correction for the longest sound waves, which phono3py's mesh samples poorly, gives 8% of the conductivity.", "By the fitted force constants, the lowest optical mode at Γ is 113 cm⁻¹, with 84% of its kinetic energy on Se (62% on Se2 and 22% on Se1) and 16% on Cr; and the lowest mode of the waves that double the cell, at q = (1, 0, 1/2), is 50 cm⁻¹, with 68% of its kinetic energy on Se (43% on Se1 and 25% on Se2) and 23% on Cr. A mode can be low because its atoms are heavy, so these shares needn't show which atom is held most loosely.", "A separate calculation of its harmonic spectrum, by frozen waves, found no imaginary mode at its own wavevectors.", "The remaining notes are on the crystal's structure and ground state.", "In its magnetic order, a distortion strains the crystal by up to 0.3% and shifts atoms by up to 0.03 Å, which is averaged out in the structure that is given.", "Without a U, the gap in r²SCAN of a compound with moments on an open d shell can be several times too narrow."]}, "run_times": {"this_property": ["Drawing of randomly displaced supercells: 2 s on 4 vCPUs (AMD EPYC).", "r²SCAN single point, 104 runs (spin-polarised): from 20 s (42 atoms, 6 k-points) to 1.8 min (70 atoms, 12 k-points) on 16 vCPUs (AMD EPYC), summing to 80 min.", "PBEsol+U single point, 8 runs (14 atoms, spin-polarised): from 9 s (3×3×3 k-mesh, light settings) to 29 s (48 k-points) on 4 vCPUs (AMD EPYC), summing to 2.9 min.", "PBEsol+U single point, 2 runs (14 atoms, spin-polarised): 20 s (192 k-points) and 21 s (180 k-points) on 16 vCPUs (AMD EPYC).", "PBEsol+U search for the lowest filling of the orbitals, 2 runs (14 atoms, 12 k-points, spin-polarised, light settings): 5 to 9 s each on 4 vCPUs (AMD EPYC).", "PBEsol+U relaxation (14 atoms, 72 k-points, spin-polarised, 5 steps): 25 s on 16 vCPUs (AMD EPYC).", "PBEsol+U single point with band energies, 3 runs (14 atoms, 180 k-points, spin-polarised): from 19 s (bands at 15 k-points) to 42 s (bands at 258 k-points) on 16 vCPUs (AMD EPYC), summing to 82 s.", "PBEsol+U DFPT permittivity and Born charges with their ground state (14 atoms, 180 k-points, further k-points of its own for the field's response, spin-polarised): 5.4 min on 16 vCPUs (AMD EPYC).", "phono3py and FourPhonon, phonon Boltzmann transport with three-phonon scattering and randomly sampled four-phonon processes, after a fit of force constants to given forces (7 atoms, 1,530 three-phonon q-points): 5.3 min on 16 vCPUs (AMD EPYC).", "Together these used 25 vCPU-hours."]}}